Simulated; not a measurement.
{"formula": "Tl3SbS4", "space_group": "P-1", "property": "refractive index and optical absorption", "method": {"name": "r²SCAN+rVV10 by independent particles, moved to HSE06's gap, without excitons, local fields, phonons or spin–orbit coupling", "program": "dft", "known_error": "In our tests on 54 crystals with direct gaps over 1.2 eV, it missed the refractive index measured below the gap by 3% on average, while Abbe numbers were about a quarter too high, and absorption near the edge was often only half the measured."}, "notes": ["Local fields, which are strong in a molecule or a molecular ion, would lower the index most along its bonds, and can halve the birefringence. If p, d or f levels of Tl and Sb form a band edge, spin–orbit coupling mixes them, which can brighten a weak or forbidden transition, though not one that parity forbids, and can shrink the spread between polarisations.", "The onsets share the error of HSE06's gap. In our tests on 150 semiconductors to which it gave 1 to 4 eV, HSE06 missed the measured gap by 0.3 eV on average, and was up to about 1 eV too narrow in ionic ones.", "Coordinates of k are in the reciprocal axes of the conventional cell.", "The remaining notes are on the crystal's structure and ground state.", "A measured crystal that otherwise matches it is reported with a distortion to a lower symmetry, which the calculated one lacks.", "The gap in r²SCAN+rVV10 is typically 20 to 30% too narrow, by our tests."], "caution": "Some of these results are doubtful; see the notes after them.", "structure": {"cell": {"a": 6.261, "b": 6.353, "c": 11.623, "alpha": 94.55, "beta": 98.6, "gamma": 103.88}, "sites": [["Tl", "2i", 0.0409, 0.0566, 0.2875], ["Tl", "2i", 0.2281, 0.7766, 0.006], ["Tl", "2i", 0.291, 0.7611, 0.4867], ["Sb", "2i", 0.442, 0.4784, 0.7567], ["S", "2i", 0.1866, 0.5456, 0.2289], ["S", "2i", 0.2444, 0.3135, 0.5683], ["S", "2i", 0.2816, 0.2978, 0.9037], ["S", "2i", 0.4433, 0.8485, 0.7732]], "relaxed_in": "r²SCAN+rVV10", "starting_structure": "a measured one from the Crystallography Open Database"}, "values": {"refractive_index_at_long_wavelengths": 2.75, "electronic_permittivity": 7.56, "refractive_index_at_589_nm": 3.1, "refractive_index_at_589_nm_by_polarisation": {"at 37° from c": 3.03, "at 20° from b": 3.09, "at 54° from c": 3.18}, "birefringence_at_long_wavelengths": 0.061, "birefringence_at_589_nm": 0.151, "abbe_number": null, "onset_of_direct_absorption_at_1_per_μm_eV": 2.28, "onset_above_band_gap_eV": 0.3, "onset_of_direct_absorption_at_10_per_μm_eV": 2.68, "direct_absorption_at_589_nm_per_μm": 0, "efficiency_of_an_ideal_solar_cell_0.5_μm_thick_by_direct_absorption_percent": 14.3}, "ground_state": {"method": "r²SCAN+rVV10", "program": "dft", "energy_above_hull_meV_per_atom": 0, "magnetic_order": "none"}, "notes_on_the_results": {"notes": ["Every transition is moved up by 0.46 eV, which makes the least direct gap 2.21 eV, as in HSE06. The band gap in HSE06 is 1.99 eV, and without phonons nothing is absorbed between the two.", "The transition across r²SCAN+rVV10's least direct gap, at a point near k = (0.33, 0.29, −0.25), is weak: its Kane energy 2|p|²/m is 0.52 eV, as a mean over polarisations. The first transition at that point whose mean Kane energy is 1 eV or more lies 1.95 eV higher.", "Some polarisation reaches 1 per μm at 2.23 eV, and at 2.42 eV all of them do, a spread of 0.19 eV. The first polarisation lies at 40° from c and the last at 30° from b, 89° apart.", "Up to 9 eV, the mean ε₂, smoothed, has a peak of 11 at 6.0 eV.", "The mean index rises by 0.4349 from 656 to 486 nm, for an Abbe number of 4.8, which doesn't count, since the crystal absorbs at or near those wavelengths.", "Sunlight (AM1.5G) offers 14.9 mA/cm² above the band gap of 1.99 eV, of which a film 500 nm thick on a mirror, with no reflection at its front, absorbs 9.3 by direct transitions. With only the radiative loss of a perfect absorber with that gap, a film's efficiency would be 14.3%.", "Spin–orbit coupling, which is left out, narrows the least direct gap by 0.08 eV, and may move the onsets by as much.", "The remaining notes are on the crystal's structure and ground state.", "The crystal's relaxation began in space group P1 with 16 atoms in the primitive cell, and ended within 0.03 Å of the higher symmetry of space group P-1."]}, "run_times": {"this_property": ["HSE06 single point with band energies (16 atoms, 24 k-points, bands at 8 k-points): 59 s on 32 vCPUs (AMD EPYC).", "r²SCAN+rVV10 single point with independent-particle optics, 2 runs (16 atoms, 40 k-points): 32 s (1 k-point for the optics, 30 empty bands) and 3.8 min (79 empty bands) on 16 vCPUs (AMD EPYC).", "Together these used 1.7 vCPU-hours."]}}